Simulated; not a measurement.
{"material": "amorphous La₀.₇Sr₀.₃O₁.₃₅ on GaN", "family": "amorphous insulators on GaN and silicon carbide", "design": {"channel": "GaN", "host": "La", "guest": "Sr", "share": 0.3, "nitrogen": 0}, "what": "one periodic stack of partly crystallised La₀.₇Sr₀.₃O₁.₃₅ and GaN(0001), with two interfaces", "formula": "Ga120La28Sr12H18N120O63", "method": "Quenched from the melt with the learned potential PET-MAD, and partly relaxed in r²SCAN with the channel's inner planes held. The barriers use this stack's line-up, HSE06 edges for the channel, and dielectric-dependent PBE0 edges for the vibrating glass. The channel is two mirrored halves, whose backs are capped with hydrogen and face each other across a gap.", "check_against_measurements": {"summary": "Barriers for holes were compared with 18 photoemission values from three groups, mostly of simple oxides on GaN. A change of insulator within one group's values was 0.63 eV off, against 1.03 eV for predicting no change, but among the metal oxides alone it was hardly better than predicting no change. Barriers for electrons failed the same check (1.6 eV off, no better than no change), and oxynitrides, the interface's own dipole and the other properties are unchecked.", "properties": {"barrier for holes": {"bar": "missed, with an error in a change of 0.63 eV, where 0.5 was allowed and predicting no change gives 1.03", "least_change_taken_as_resolved": "0.65 eV"}}, "failed": {"barrier for electrons": "an error in a change of 1.63 eV, against a bar of 0.50 and 1.60 for predicting no change"}}, "known_limit": "Against 12 measured cases on GaN and SiC, ten of this method's conduction edges were within about 0.8 eV, as often high as low. MgO's was about 3 eV too low, and that of an oxide of Al and Ti 1.5 eV too high. So a change in the barrier for electrons between insulators was no better than predicting none.", "caveats": ["By our own rule, a cell is partly crystallised if its cations' strongest Bragg peak is over half a perfect crystal's. Glassy ones have 0.15 to 0.4 of it, and some lie between.", "The hybrid's gaps of these glasses can miss those of real films by about 2 eV either way. Silica's is 9.9 eV against a measured 8.9 (Afanas'ev and Stesmans, 2000), and MgO's barriers on GaN are 2.3 eV for holes and 0.1 for electrons, against a measured 1.2 and 2.8 (Supardan and colleagues, 2019)."], "caution": "Some of these results are doubtful; see the notes after them.", "against_photoemission": "This very pair wasn't compared. In the check's La₂O₃ on GaN, the barrier for holes is 0.97 eV below one group's measured value. This design may miss by another amount.", "quench_ps": 13.8, "partly_crystallised": true, "strongest_bragg_peak_of_the_cations": 0.601, "barriers_ev": {"electrons": 1.088, "holes": 0.519}, "r2scan_gap_at_one_k_point_ev": 2.232, "largest_force_left_ev_angstrom": 0.317, "structure_from_learned_potential": {"lattice_angstrom": [[9.567, 5.524, 0.0], [-9.567, 5.524, 0.0], [0.0, 0.0, 49.898]], "sites_fractional": [["Ga", 0.0021, 0.4967, 0.5644], ["Ga", 0.1608, 0.8231, 0.5646], ["Ga", 0.0004, 0.0019, 0.5624], ["Ga", 0.175, 0.3375, 0.5646], ["Ga", 0.3452, 0.6712, 0.5633], ["Ga", 0.3251, 0.1583, 0.5532], ["Ga", 0.5105, 0.4946, 0.5604], ["Ga", 0.6738, 0.8317, 0.5634], ["Ga", 0.4995, 0.006, 0.5643], ["Ga", 0.6565, 0.3466, 0.5621], ["Ga", 0.8318, 0.6645, 0.5535], ["Ga", 0.835, 0.1661, 0.5652], ["N", 0.1698, 0.6631, 0.5505], ["N", 0.3265, 0.991, 0.5498], ["N", 0.1637, 0.1679, 0.5485], ["N", 0.3432, 0.5016, 0.5502], ["N", 0.5095, 0.8428, 0.5505], ["N", 0.4895, 0.3224, 0.5454], ["N", 0.6662, 0.6658, 0.5472], ["N", 0.8347, 0.0016, 0.5497], ["N", 0.668, 0.1776, 0.5523], ["N", 0.8349, 0.498, 0.5492], ["N", 0.0006, 0.8327, 0.5492], ["N", 0.0037, 0.3312, 0.5509], ["Ga", 0.1671, 0.6656, 0.5112], ["Ga", 0.3331, 0.9961, 0.5096], ["Ga", 0.1641, 0.1678, 0.5092], ["Ga", 0.3337, 0.5, 0.5108], ["Ga", 0.5014, 0.8345, 0.5111], ["Ga", 0.5004, 0.3335, 0.5075], ["Ga", 0.6647, 0.6675, 0.5085], ["Ga", 0.8329, 0.0005, 0.5108], ["Ga", 0.6674, 0.1677, 0.5117], ["Ga", 0.8343, 0.4974, 0.5093], ["Ga", 0.0028, 0.8358, 0.5095], ["Ga", 0.0003, 0.3324, 0.5114], ["N", 0.0, 0.5, 0.4974], ["N", 0.1667, 0.8333, 0.4974], ["N", 0.0, 0.0, 0.4974], ["N", 0.1667, 0.3333, 0.4974], ["N", 0.3333, 0.6667, 0.4974], ["N", 0.3333, 0.1667, 0.4974], ["N", 0.5, 0.5, 0.4974], ["N", 0.6667, 0.8333, 0.4974], ["N", 0.5, 0.0, 0.4974], ["N", 0.6667, 0.3333, 0.4974], ["N", 0.8333, 0.6667, 0.4974], ["N", 0.8333, 0.1667, 0.4974], ["Ga", 0.0, 0.5, 0.4582], ["Ga", 0.1667, 0.8333, 0.4582], ["Ga", 0.0, 0.0, 0.4582], ["Ga", 0.1667, 0.3333, 0.4582], ["Ga", 0.3333, 0.6667, 0.4582], ["Ga", 0.3333, 0.1667, 0.4582], ["Ga", 0.5, 0.5, 0.4582], ["Ga", 0.6667, 0.8333, 0.4582], ["Ga", 0.5, 0.0, 0.4582], ["Ga", 0.6667, 0.3333, 0.4582], ["Ga", 0.8333, 0.6667, 0.4582], ["Ga", 0.8333, 0.1667, 0.4582], ["N", 0.1667, 0.6667, 0.4454], ["N", 0.3333, 1.0, 0.4454], ["N", 0.1667, 0.1667, 0.4454], ["N", 0.3333, 0.5, 0.4454], ["N", 0.5, 0.8333, 0.4454], ["N", 0.5, 0.3333, 0.4454], ["N", 0.6667, 0.6667, 0.4454], ["N", 0.8333, 1.0, 0.4454], ["N", 0.6667, 0.1667, 0.4454], ["N", 0.8333, 0.5, 0.4454], ["N", 0.0, 0.8333, 0.4454], ["N", 1.0, 0.3333, 0.4454], ["Ga", 0.1667, 0.6667, 0.4061], ["Ga", 0.3333, 1.0, 0.4061], ["Ga", 0.1667, 0.1667, 0.4061], ["Ga", 0.3333, 0.5, 0.4061], ["Ga", 0.5, 0.8333, 0.4061], ["Ga", 0.5, 0.3333, 0.4061], ["Ga", 0.6667, 0.6667, 0.4061], ["Ga", 0.8333, 1.0, 0.4061], ["Ga", 0.6667, 0.1667, 0.4061], ["Ga", 0.8333, 0.5, 0.4061], ["Ga", 0.0, 0.8333, 0.4061], ["Ga", 1.0, 0.3333, 0.4061], ["N", 0.0, 0.5, 0.3933], ["N", 0.1667, 0.8333, 0.3933], ["N", 0.0, 0.0, 0.3933], ["N", 0.1667, 0.3333, 0.3933], ["N", 0.3333, 0.6667, 0.3933], ["N", 0.3333, 0.1667, 0.3933], ["N", 0.5, 0.5, 0.3933], ["N", 0.6667, 0.8333, 0.3933], ["N", 0.5, 0.0, 0.3933], ["N", 0.6667, 0.3333, 0.3933], ["N", 0.8333, 0.6667, 0.3933], ["N", 0.8333, 0.1667, 0.3933], ["Ga", 0.0, 0.5, 0.3541], ["Ga", 0.1667, 0.8333, 0.3541], ["Ga", 0.0, 0.0, 0.3541], ["Ga", 0.1667, 0.3333, 0.3541], ["Ga", 0.3333, 0.6667, 0.3541], ["Ga", 0.3333, 0.1667, 0.3541], ["Ga", 0.5, 0.5, 0.3541], ["Ga", 0.6667, 0.8333, 0.3541], ["Ga", 0.5, 0.0, 0.3541], ["Ga", 0.6667, 0.3333, 0.3541], ["Ga", 0.8333, 0.6667, 0.3541], ["Ga", 0.8333, 0.1667, 0.3541], ["N", 0.1667, 0.6667, 0.3413], ["N", 0.3333, 1.0, 0.3413], ["N", 0.1667, 0.1667, 0.3413], ["N", 0.3333, 0.5, 0.3413], ["N", 0.5, 0.8333, 0.3413], ["N", 0.5, 0.3333, 0.3413], ["N", 0.6667, 0.6667, 0.3413], ["N", 0.8333, 1.0, 0.3413], ["N", 0.6667, 0.1667, 0.3413], ["N", 0.8333, 0.5, 0.3413], ["N", 0.0, 0.8333, 0.3413], ["N", 1.0, 0.3333, 0.3413], ["H", 0.3333, 1.0, 0.3208], ["H", 0.1667, 0.1667, 0.3208], ["H", 0.3333, 0.5, 0.3208], ["H", 0.5, 0.8333, 0.3208], ["H", 0.6667, 0.6667, 0.3208], ["H", 0.6667, 0.1667, 0.3208], ["H", 0.8333, 0.5, 0.3208], ["H", 0.0, 0.8333, 0.3208], ["H", 1.0, 0.3333, 0.3208], ["Ga", 0.9866, 0.4787, 0.9993], ["Ga", 0.1709, 0.8276, 0.9992], ["Ga", 0.0016, 0.9964, 0.9992], ["Ga", 0.1699, 0.3277, 0.9988], ["Ga", 0.3289, 0.6574, 0.9991], ["Ga", 0.3317, 0.1626, 0.9986], ["Ga", 0.5083, 0.5017, 0.9975], ["Ga", 0.6651, 0.8373, 0.997], ["Ga", 0.5066, 0.0135, 0.9996], ["Ga", 0.6718, 0.335, 0.0099], ["Ga", 0.8417, 0.668, 0.9998], ["Ga", 0.8373, 0.1674, 0.0098], ["N", 0.1584, 0.6528, 0.0116], ["N", 0.335, 0.9994, 0.0126], ["N", 0.1678, 0.1626, 0.0127], ["N", 0.3388, 0.495, 0.012], ["N", 0.4972, 0.8359, 0.0108], ["N", 0.5012, 0.3312, 0.0123], ["N", 0.6716, 0.6713, 0.011], ["N", 0.8328, 0.997, 0.0128], ["N", 0.6713, 0.1679, 0.0161], ["N", 0.8367, 0.5016, 0.0149], ["N", 0.0062, 0.8335, 0.0129], ["N", 0.0073, 0.3301, 0.0147], ["Ga", 0.1661, 0.6655, 0.0512], ["Ga", 0.3328, 0.9997, 0.0517], ["Ga", 0.1666, 0.1661, 0.0516], ["Ga", 0.3342, 0.4995, 0.0513], ["Ga", 0.4995, 0.8332, 0.0509], ["Ga", 0.4965, 0.3332, 0.0526], ["Ga", 0.6671, 0.6672, 0.0509], ["Ga", 0.8333, 0.9959, 0.0528], ["Ga", 0.665, 0.1644, 0.0552], ["Ga", 0.8369, 0.5035, 0.0537], ["Ga", 0.0017, 0.8337, 0.0518], ["Ga", 0.0041, 0.3362, 0.0536], ["N", 0.0, 0.5, 0.0649], ["N", 0.1667, 0.8333, 0.0649], ["N", 0.0, 0.0, 0.0649], ["N", 0.1667, 0.3333, 0.0649], ["N", 0.3333, 0.6667, 0.0649], ["N", 0.3333, 0.1667, 0.0649], ["N", 0.5, 0.5, 0.0649], ["N", 0.6667, 0.8333, 0.0649], ["N", 0.5, 0.0, 0.0649], ["N", 0.6667, 0.3333, 0.0649], ["N", 0.8333, 0.6667, 0.0649], ["N", 0.8333, 0.1667, 0.0649], ["Ga", 0.0, 0.5, 0.1041], ["Ga", 0.1667, 0.8333, 0.1041], ["Ga", 0.0, 0.0, 0.1041], ["Ga", 0.1667, 0.3333, 0.1041], ["Ga", 0.3333, 0.6667, 0.1041], ["Ga", 0.3333, 0.1667, 0.1041], ["Ga", 0.5, 0.5, 0.1041], ["Ga", 0.6667, 0.8333, 0.1041], ["Ga", 0.5, 0.0, 0.1041], ["Ga", 0.6667, 0.3333, 0.1041], ["Ga", 0.8333, 0.6667, 0.1041], ["Ga", 0.8333, 0.1667, 0.1041], ["N", 0.1667, 0.6667, 0.1169], ["N", 0.3333, 1.0, 0.1169], ["N", 0.1667, 0.1667, 0.1169], ["N", 0.3333, 0.5, 0.1169], ["N", 0.5, 0.8333, 0.1169], ["N", 0.5, 0.3333, 0.1169], ["N", 0.6667, 0.6667, 0.1169], ["N", 0.8333, 1.0, 0.1169], ["N", 0.6667, 0.1667, 0.1169], ["N", 0.8333, 0.5, 0.1169], ["N", 0.0, 0.8333, 0.1169], ["N", 1.0, 0.3333, 0.1169], ["Ga", 0.1667, 0.6667, 0.1561], ["Ga", 0.3333, 1.0, 0.1561], ["Ga", 0.1667, 0.1667, 0.1561], ["Ga", 0.3333, 0.5, 0.1561], ["Ga", 0.5, 0.8333, 0.1561], ["Ga", 0.5, 0.3333, 0.1561], ["Ga", 0.6667, 0.6667, 0.1561], ["Ga", 0.8333, 1.0, 0.1561], ["Ga", 0.6667, 0.1667, 0.1561], ["Ga", 0.8333, 0.5, 0.1561], ["Ga", 0.0, 0.8333, 0.1561], ["Ga", 1.0, 0.3333, 0.1561], ["N", 0.0, 0.5, 0.169], ["N", 0.1667, 0.8333, 0.169], ["N", 0.0, 0.0, 0.169], ["N", 0.1667, 0.3333, 0.169], ["N", 0.3333, 0.6667, 0.169], ["N", 0.3333, 0.1667, 0.169], ["N", 0.5, 0.5, 0.169], ["N", 0.6667, 0.8333, 0.169], ["N", 0.5, 0.0, 0.169], ["N", 0.6667, 0.3333, 0.169], ["N", 0.8333, 0.6667, 0.169], ["N", 0.8333, 0.1667, 0.169], ["Ga", 0.0, 0.5, 0.2082], ["Ga", 0.1667, 0.8333, 0.2082], ["Ga", 0.0, 0.0, 0.2082], ["Ga", 0.1667, 0.3333, 0.2082], ["Ga", 0.3333, 0.6667, 0.2082], ["Ga", 0.3333, 0.1667, 0.2082], ["Ga", 0.5, 0.5, 0.2082], ["Ga", 0.6667, 0.8333, 0.2082], ["Ga", 0.5, 0.0, 0.2082], ["Ga", 0.6667, 0.3333, 0.2082], ["Ga", 0.8333, 0.6667, 0.2082], ["Ga", 0.8333, 0.1667, 0.2082], ["N", 0.1667, 0.6667, 0.221], ["N", 0.3333, 1.0, 0.221], ["N", 0.1667, 0.1667, 0.221], ["N", 0.3333, 0.5, 0.221], ["N", 0.5, 0.8333, 0.221], ["N", 0.5, 0.3333, 0.221], ["N", 0.6667, 0.6667, 0.221], ["N", 0.8333, 1.0, 0.221], ["N", 0.6667, 0.1667, 0.221], ["N", 0.8333, 0.5, 0.221], ["N", 0.0, 0.8333, 0.221], ["N", 1.0, 0.3333, 0.221], ["H", 0.3333, 1.0, 0.2415], ["H", 0.1667, 0.1667, 0.2415], ["H", 0.3333, 0.5, 0.2415], ["H", 0.5, 0.8333, 0.2415], ["H", 0.6667, 0.6667, 0.2415], ["H", 0.6667, 0.1667, 0.2415], ["H", 0.8333, 0.5, 0.2415], ["H", 0.0, 0.8333, 0.2415], ["H", 1.0, 0.3333, 0.2415], ["Sr", 0.4879, 0.4734, 0.7456], ["O", 0.3239, 0.4845, 0.6508], ["O", 0.1377, 0.7753, 0.9063], ["La", 0.5683, 0.3752, 0.8073], ["La", 0.0364, 0.1479, 0.6305], ["La", 0.7939, 0.3096, 0.6285], ["Sr", 0.5897, 0.4935, 0.8763], ["O", 0.823, 0.8893, 0.7626], ["O", 0.1683, 0.9302, 0.8558], ["O", 0.1342, 0.7828, 0.6683], ["O", 0.7504, 0.3149, 0.8033], ["O", 0.0433, 0.1643, 0.6987], ["O", 0.3732, 0.83, 0.8396], ["O", 0.1471, 0.3114, 0.9625], ["O", 0.451, 0.3913, 0.7003], ["O", 0.8486, 0.8777, 0.8541], ["La", 0.2804, 0.9523, 0.6316], ["La", 0.3984, 0.6684, 0.8114], ["Sr", 0.1134, 0.9852, 0.6882], ["O", 0.3464, 0.176, 0.9617], ["O", 0.1942, 0.825, 0.9627], ["La", 0.6059, 0.8807, 0.7588], ["O", 0.5754, 0.9569, 0.7187], ["La", 0.0408, 0.0739, 0.877], ["O", 0.6694, 0.8627, 0.9604], ["La", 0.2477, 0.9078, 0.8151], ["Sr", 0.8926, 0.7814, 0.6188], ["O", 0.4372, 0.6541, 0.7652], ["La", 0.2383, 0.3828, 0.6931], ["O", 0.9742, 0.5826, 0.7406], ["La", 0.7745, 0.3676, 0.7519], ["O", 0.6768, 0.1051, 0.654], ["O", 0.8942, 0.1468, 0.8975], ["O", 0.2175, 0.5868, 0.7066], ["La", 0.9525, 0.7314, 0.8749], ["O", 0.1671, 0.5981, 0.7978], ["La", 0.3627, 0.8273, 0.6916], ["O", 0.2758, 0.1675, 0.6447], ["O", 0.6543, 0.1179, 0.8607], ["La", 0.572, 0.297, 0.946], ["O", 0.7711, 0.5607, 0.8412], ["O", 0.2448, 0.1412, 0.8996], ["La", 0.5964, 0.9164, 0.6229], ["O", 0.7492, 0.3352, 0.706], ["Sr", 0.806, 0.1462, 0.6949], ["La", 0.6142, 0.0741, 0.817], ["La", 0.1983, 0.5698, 0.6279], ["O", 0.2084, 0.3419, 0.6007], ["O", 0.9841, 0.4808, 0.6006], ["La", 0.1559, 0.9851, 0.9366], ["O", 0.3217, 0.6341, 0.9627], ["O", 0.1297, 0.9679, 0.7411], ["O", 0.9843, 0.9884, 0.9629], ["O", 0.1344, 0.8048, 0.6008], ["La", 0.0298, 0.6027, 0.9396], ["O", 0.3619, 0.0355, 0.6954], ["O", 0.6293, 0.8636, 0.8094], ["O", 0.9081, 0.3922, 0.9663], ["O", 0.5158, 0.2846, 0.7639], ["Sr", 0.8244, 0.3296, 0.8833], ["O", 0.3754, 0.6827, 0.599], ["Sr", 0.4498, 0.8633, 0.9445], ["O", 0.1694, 0.5217, 0.9123], ["La", 0.3204, 0.4701, 0.9356], ["La", 0.7448, 0.724, 0.9368], ["O", 0.0055, 0.7724, 0.8027], ["O", 0.9349, 0.2944, 0.751], ["Sr", 0.3788, 0.0575, 0.7449], ["La", 0.7631, 0.7511, 0.815], ["Sr", 0.0361, 0.1379, 0.7473], ["O", 0.8244, 0.1426, 0.602], ["O", 0.6049, 0.4502, 0.5883], ["La", 0.2504, 0.6915, 0.8802], ["La", 0.5391, 0.2607, 0.6833], ["O", 0.7017, 0.8066, 0.5986], ["Sr", 0.9144, 0.1548, 0.946], ["O", 0.5543, 0.0904, 0.9652], ["O", 0.6235, 0.3738, 0.644], ["Sr", 0.9889, 0.5476, 0.6905], ["Sr", 0.6729, 0.9259, 0.8803], ["O", 0.0314, 0.0052, 0.5978], ["O", 0.442, 0.1431, 0.8288], ["O", 0.4483, 0.8986, 0.8978], ["La", 0.9462, 0.5357, 0.8156], ["O", 0.8674, 0.6529, 0.9641], ["O", 0.824, 0.5634, 0.9078], ["La", 0.4296, 0.3903, 0.6269], ["O", 0.9872, 0.3818, 0.6564], ["O", 0.4804, 0.0187, 0.6008], ["La", 0.4152, 0.0719, 0.8766], ["O", 0.9458, 0.8964, 0.908], ["O", 0.2394, 0.3681, 0.7426], ["La", 0.9459, 0.7671, 0.7573], ["O", 0.5531, 0.6411, 0.906], ["O", 0.4415, 0.9494, 0.7818], ["O", 0.5732, 0.2772, 0.9015], ["O", 0.5333, 0.4919, 0.9607], ["O", 0.388, 0.8202, 0.6475], ["O", 0.9422, 0.9449, 0.6516], ["La", 0.16, 0.5186, 0.7524], ["O", 0.0244, 0.5584, 0.8587], ["O", 0.7318, 0.5622, 0.7785], ["O", 0.5153, 0.5493, 0.827]]}, "structure_after_r2scan": {"lattice_angstrom": [[9.567, 5.524, 0.0], [-9.567, 5.524, 0.0], [0.0, 0.0, 49.898]], "sites_fractional": [["Ga", 0.9992, 0.4957, 0.5637], ["Ga", 0.1599, 0.8222, 0.5644], ["Ga", 0.9997, 0.0001, 0.5638], ["Ga", 0.1755, 0.3347, 0.5626], ["Ga", 0.3406, 0.668, 0.5649], ["Ga", 0.3233, 0.1589, 0.5543], ["Ga", 0.5124, 0.4944, 0.5608], ["Ga", 0.6702, 0.8325, 0.5647], ["Ga", 0.4966, 0.007, 0.5639], ["Ga", 0.6575, 0.3461, 0.5613], ["Ga", 0.8285, 0.6612, 0.5559], ["Ga", 0.8322, 0.1669, 0.5654], ["N", 0.1683, 0.6618, 0.5503], ["N", 0.3245, 0.9915, 0.5494], ["N", 0.1602, 0.1627, 0.5477], ["N", 0.3447, 0.5028, 0.5502], ["N", 0.5048, 0.8408, 0.5512], ["N", 0.488, 0.3218, 0.5457], ["N", 0.6662, 0.6683, 0.548], ["N", 0.8335, 0.0011, 0.5505], ["N", 0.6667, 0.1763, 0.5515], ["N", 0.8342, 0.498, 0.5483], ["N", 0.9976, 0.8304, 0.5499], ["N", 0.003, 0.3307, 0.5508], ["Ga", 0.1672, 0.6656, 0.5114], ["Ga", 0.3327, 0.9966, 0.5098], ["Ga", 0.1639, 0.1666, 0.5092], ["Ga", 0.3346, 0.5011, 0.511], ["Ga", 0.5009, 0.8341, 0.5118], ["Ga", 0.4998, 0.3332, 0.5078], ["Ga", 0.6656, 0.6681, 0.5092], ["Ga", 0.833, 0.0004, 0.5115], ["Ga", 0.6673, 0.1678, 0.5116], ["Ga", 0.8344, 0.4987, 0.5093], ["Ga", 0.0016, 0.835, 0.5103], ["Ga", 0.9999, 0.3324, 0.5115], ["N", 0.0, 0.5, 0.4974], ["N", 0.1667, 0.8333, 0.4974], ["N", 0.0, 0.0, 0.4974], ["N", 0.1667, 0.3333, 0.4974], ["N", 0.3333, 0.6667, 0.4974], ["N", 0.3333, 0.1667, 0.4974], ["N", 0.5, 0.5, 0.4974], ["N", 0.6667, 0.8333, 0.4974], ["N", 0.5, 0.0, 0.4974], ["N", 0.6667, 0.3333, 0.4974], ["N", 0.8333, 0.6667, 0.4974], ["N", 0.8333, 0.1667, 0.4974], ["Ga", 0.0, 0.5, 0.4582], ["Ga", 0.1667, 0.8333, 0.4582], ["Ga", 0.0, 0.0, 0.4582], ["Ga", 0.1667, 0.3333, 0.4582], ["Ga", 0.3333, 0.6667, 0.4582], ["Ga", 0.3333, 0.1667, 0.4582], ["Ga", 0.5, 0.5, 0.4582], ["Ga", 0.6667, 0.8333, 0.4582], ["Ga", 0.5, 0.0, 0.4582], ["Ga", 0.6667, 0.3333, 0.4582], ["Ga", 0.8333, 0.6667, 0.4582], ["Ga", 0.8333, 0.1667, 0.4582], ["N", 0.1667, 0.6667, 0.4454], ["N", 0.3333, 1.0, 0.4454], ["N", 0.1667, 0.1667, 0.4454], ["N", 0.3333, 0.5, 0.4454], ["N", 0.5, 0.8333, 0.4454], ["N", 0.5, 0.3333, 0.4454], ["N", 0.6667, 0.6667, 0.4454], ["N", 0.8333, 1.0, 0.4454], ["N", 0.6667, 0.1667, 0.4454], ["N", 0.8333, 0.5, 0.4454], ["N", 0.0, 0.8333, 0.4454], ["N", 1.0, 0.3333, 0.4454], ["Ga", 0.1667, 0.6667, 0.4061], ["Ga", 0.3333, 1.0, 0.4061], ["Ga", 0.1667, 0.1667, 0.4061], ["Ga", 0.3333, 0.5, 0.4061], ["Ga", 0.5, 0.8333, 0.4061], ["Ga", 0.5, 0.3333, 0.4061], ["Ga", 0.6667, 0.6667, 0.4061], ["Ga", 0.8333, 1.0, 0.4061], ["Ga", 0.6667, 0.1667, 0.4061], ["Ga", 0.8333, 0.5, 0.4061], ["Ga", 0.0, 0.8333, 0.4061], ["Ga", 1.0, 0.3333, 0.4061], ["N", 0.0, 0.5, 0.3933], ["N", 0.1667, 0.8333, 0.3933], ["N", 0.0, 0.0, 0.3933], ["N", 0.1667, 0.3333, 0.3933], ["N", 0.3333, 0.6667, 0.3933], ["N", 0.3333, 0.1667, 0.3933], ["N", 0.5, 0.5, 0.3933], ["N", 0.6667, 0.8333, 0.3933], ["N", 0.5, 0.0, 0.3933], ["N", 0.6667, 0.3333, 0.3933], ["N", 0.8333, 0.6667, 0.3933], ["N", 0.8333, 0.1667, 0.3933], ["Ga", 0.0, 0.5, 0.3541], ["Ga", 0.1667, 0.8333, 0.3541], ["Ga", 0.0, 0.0, 0.3541], ["Ga", 0.1667, 0.3333, 0.3541], ["Ga", 0.3333, 0.6667, 0.3541], ["Ga", 0.3333, 0.1667, 0.3541], ["Ga", 0.5, 0.5, 0.3541], ["Ga", 0.6667, 0.8333, 0.3541], ["Ga", 0.5, 0.0, 0.3541], ["Ga", 0.6667, 0.3333, 0.3541], ["Ga", 0.8333, 0.6667, 0.3541], ["Ga", 0.8333, 0.1667, 0.3541], ["N", 0.1667, 0.6667, 0.3413], ["N", 0.3333, 1.0, 0.3413], ["N", 0.1667, 0.1667, 0.3413], ["N", 0.3333, 0.5, 0.3413], ["N", 0.5, 0.8333, 0.3413], ["N", 0.5, 0.3333, 0.3413], ["N", 0.6667, 0.6667, 0.3413], ["N", 0.8333, 1.0, 0.3413], ["N", 0.6667, 0.1667, 0.3413], ["N", 0.8333, 0.5, 0.3413], ["N", 0.0, 0.8333, 0.3413], ["N", 1.0, 0.3333, 0.3413], ["H", 0.3333, 1.0, 0.3208], ["H", 0.1667, 0.1667, 0.3208], ["H", 0.3333, 0.5, 0.3208], ["H", 0.5, 0.8333, 0.3208], ["H", 0.6667, 0.6667, 0.3208], ["H", 0.6667, 0.1667, 0.3208], ["H", 0.8333, 0.5, 0.3208], ["H", 0.0, 0.8333, 0.3208], ["H", 1.0, 0.3333, 0.3208], ["Ga", 0.981, 0.4858, 0.0015], ["Ga", 0.1672, 0.8301, 0.9986], ["Ga", 0.0026, 0.0011, 0.0001], ["Ga", 0.1629, 0.3294, 0.9982], ["Ga", 0.3291, 0.6593, 0.9994], ["Ga", 0.3328, 0.1663, 0.9984], ["Ga", 0.5047, 0.5006, 0.9973], ["Ga", 0.6622, 0.8417, 0.9973], ["Ga", 0.5054, 0.0175, 0.9995], ["Ga", 0.6934, 0.3433, 0.0016], ["Ga", 0.837, 0.6748, 0.0006], ["Ga", 0.8362, 0.1697, 0.009], ["N", 0.1584, 0.6565, 0.0116], ["N", 0.3319, 0.0005, 0.0125], ["N", 0.1693, 0.1689, 0.0128], ["N", 0.3352, 0.4942, 0.012], ["N", 0.495, 0.839, 0.0113], ["N", 0.5122, 0.3335, 0.0102], ["N", 0.6654, 0.6741, 0.0112], ["N", 0.8325, 0.9999, 0.0132], ["N", 0.6712, 0.171, 0.0156], ["N", 0.8362, 0.5137, 0.0164], ["N", 0.0053, 0.8373, 0.0132], ["N", 0.0037, 0.3351, 0.0149], ["Ga", 0.1657, 0.6659, 0.0511], ["Ga", 0.3324, 0.9999, 0.0514], ["Ga", 0.1673, 0.1673, 0.0515], ["Ga", 0.3338, 0.4989, 0.051], ["Ga", 0.4993, 0.8341, 0.0508], ["Ga", 0.501, 0.3335, 0.0507], ["Ga", 0.666, 0.6673, 0.0508], ["Ga", 0.833, 0.9969, 0.0526], ["Ga", 0.6646, 0.1666, 0.054], ["Ga", 0.8336, 0.502, 0.0539], ["Ga", 0.0013, 0.8335, 0.0518], ["Ga", 0.0035, 0.3361, 0.0535], ["N", 0.0, 0.5, 0.0649], ["N", 0.1667, 0.8333, 0.0649], ["N", 0.0, 0.0, 0.0649], ["N", 0.1667, 0.3333, 0.0649], ["N", 0.3333, 0.6667, 0.0649], ["N", 0.3333, 0.1667, 0.0649], ["N", 0.5, 0.5, 0.0649], ["N", 0.6667, 0.8333, 0.0649], ["N", 0.5, 0.0, 0.0649], ["N", 0.6667, 0.3333, 0.0649], ["N", 0.8333, 0.6667, 0.0649], ["N", 0.8333, 0.1667, 0.0649], ["Ga", 0.0, 0.5, 0.1041], ["Ga", 0.1667, 0.8333, 0.1041], ["Ga", 0.0, 0.0, 0.1041], ["Ga", 0.1667, 0.3333, 0.1041], ["Ga", 0.3333, 0.6667, 0.1041], ["Ga", 0.3333, 0.1667, 0.1041], ["Ga", 0.5, 0.5, 0.1041], ["Ga", 0.6667, 0.8333, 0.1041], ["Ga", 0.5, 0.0, 0.1041], ["Ga", 0.6667, 0.3333, 0.1041], ["Ga", 0.8333, 0.6667, 0.1041], ["Ga", 0.8333, 0.1667, 0.1041], ["N", 0.1667, 0.6667, 0.1169], ["N", 0.3333, 1.0, 0.1169], ["N", 0.1667, 0.1667, 0.1169], ["N", 0.3333, 0.5, 0.1169], ["N", 0.5, 0.8333, 0.1169], ["N", 0.5, 0.3333, 0.1169], ["N", 0.6667, 0.6667, 0.1169], ["N", 0.8333, 1.0, 0.1169], ["N", 0.6667, 0.1667, 0.1169], ["N", 0.8333, 0.5, 0.1169], ["N", 0.0, 0.8333, 0.1169], ["N", 1.0, 0.3333, 0.1169], ["Ga", 0.1667, 0.6667, 0.1561], ["Ga", 0.3333, 1.0, 0.1561], ["Ga", 0.1667, 0.1667, 0.1561], ["Ga", 0.3333, 0.5, 0.1561], ["Ga", 0.5, 0.8333, 0.1561], ["Ga", 0.5, 0.3333, 0.1561], ["Ga", 0.6667, 0.6667, 0.1561], ["Ga", 0.8333, 1.0, 0.1561], ["Ga", 0.6667, 0.1667, 0.1561], ["Ga", 0.8333, 0.5, 0.1561], ["Ga", 0.0, 0.8333, 0.1561], ["Ga", 1.0, 0.3333, 0.1561], ["N", 0.0, 0.5, 0.169], ["N", 0.1667, 0.8333, 0.169], ["N", 0.0, 0.0, 0.169], ["N", 0.1667, 0.3333, 0.169], ["N", 0.3333, 0.6667, 0.169], ["N", 0.3333, 0.1667, 0.169], ["N", 0.5, 0.5, 0.169], ["N", 0.6667, 0.8333, 0.169], ["N", 0.5, 0.0, 0.169], ["N", 0.6667, 0.3333, 0.169], ["N", 0.8333, 0.6667, 0.169], ["N", 0.8333, 0.1667, 0.169], ["Ga", 0.0, 0.5, 0.2082], ["Ga", 0.1667, 0.8333, 0.2082], ["Ga", 0.0, 0.0, 0.2082], ["Ga", 0.1667, 0.3333, 0.2082], ["Ga", 0.3333, 0.6667, 0.2082], ["Ga", 0.3333, 0.1667, 0.2082], ["Ga", 0.5, 0.5, 0.2082], ["Ga", 0.6667, 0.8333, 0.2082], ["Ga", 0.5, 0.0, 0.2082], ["Ga", 0.6667, 0.3333, 0.2082], ["Ga", 0.8333, 0.6667, 0.2082], ["Ga", 0.8333, 0.1667, 0.2082], ["N", 0.1667, 0.6667, 0.221], ["N", 0.3333, 1.0, 0.221], ["N", 0.1667, 0.1667, 0.221], ["N", 0.3333, 0.5, 0.221], ["N", 0.5, 0.8333, 0.221], ["N", 0.5, 0.3333, 0.221], ["N", 0.6667, 0.6667, 0.221], ["N", 0.8333, 1.0, 0.221], ["N", 0.6667, 0.1667, 0.221], ["N", 0.8333, 0.5, 0.221], ["N", 0.0, 0.8333, 0.221], ["N", 1.0, 0.3333, 0.221], ["H", 0.3333, 1.0, 0.2415], ["H", 0.1667, 0.1667, 0.2415], ["H", 0.3333, 0.5, 0.2415], ["H", 0.5, 0.8333, 0.2415], ["H", 0.6667, 0.6667, 0.2415], ["H", 0.6667, 0.1667, 0.2415], ["H", 0.8333, 0.5, 0.2415], ["H", 0.0, 0.8333, 0.2415], ["H", 1.0, 0.3333, 0.2415], ["Sr", 0.4478, 0.5035, 0.7453], ["O", 0.241, 0.4614, 0.6477], ["O", 0.0933, 0.7766, 0.907], ["La", 0.5248, 0.396, 0.8067], ["La", 0.0233, 0.1752, 0.6281], ["La", 0.7595, 0.3301, 0.6277], ["Sr", 0.5393, 0.4912, 0.8752], ["O", 0.7849, 0.9132, 0.766], ["O", 0.1256, 0.9451, 0.8573], ["O", 0.0817, 0.8085, 0.6596], ["O", 0.7074, 0.3364, 0.8027], ["O", 0.01, 0.1932, 0.6996], ["O", 0.3339, 0.8529, 0.8405], ["O", 0.1135, 0.3147, 0.963], ["O", 0.4147, 0.428, 0.6991], ["O", 0.8114, 0.8897, 0.8554], ["La", 0.2638, 0.9788, 0.6306], ["La", 0.3582, 0.6908, 0.8115], ["Sr", 0.0851, 0.019, 0.6875], ["O", 0.3259, 0.1714, 0.9615], ["O", 0.175, 0.8188, 0.9621], ["La", 0.5739, 0.9079, 0.7594], ["O", 0.5613, 0.9704, 0.7166], ["La", 0.0073, 0.0848, 0.8769], ["O", 0.6654, 0.8752, 0.9609], ["La", 0.2031, 0.9212, 0.8156], ["Sr", 0.8856, 0.8011, 0.6244], ["O", 0.4002, 0.6842, 0.7652], ["La", 0.1961, 0.4119, 0.6932], ["O", 0.9333, 0.6113, 0.7396], ["La", 0.7357, 0.3963, 0.7518], ["O", 0.6517, 0.1253, 0.6524], ["O", 0.8516, 0.152, 0.8967], ["O", 0.1819, 0.6235, 0.7052], ["La", 0.9099, 0.7397, 0.8754], ["O", 0.1288, 0.6326, 0.7974], ["La", 0.3525, 0.8592, 0.6927], ["O", 0.2675, 0.1926, 0.6471], ["O", 0.6161, 0.1343, 0.8598], ["La", 0.546, 0.2959, 0.9446], ["O", 0.7284, 0.5763, 0.8421], ["O", 0.2109, 0.1627, 0.9008], ["La", 0.5854, 0.9339, 0.6242], ["O", 0.7047, 0.3532, 0.7065], ["Sr", 0.7757, 0.176, 0.6937], ["La", 0.5715, 0.0971, 0.8161], ["La", 0.1619, 0.6095, 0.629], ["O", 0.2172, 0.3189, 0.597], ["O", 0.9694, 0.4828, 0.5995], ["La", 0.1338, 0.985, 0.9352], ["O", 0.3282, 0.6391, 0.9634], ["O", 0.0865, 0.9974, 0.7408], ["O", 0.982, 0.9927, 0.9643], ["O", 0.14, 0.8057, 0.6006], ["La", 0.9891, 0.602, 0.9392], ["O", 0.3271, 0.0501, 0.6971], ["O", 0.5878, 0.8856, 0.8106], ["O", 0.8394, 0.3819, 0.9731], ["O", 0.4746, 0.3133, 0.7628], ["Sr", 0.7873, 0.3366, 0.8831], ["O", 0.351, 0.6673, 0.601], ["Sr", 0.4262, 0.8635, 0.9439], ["O", 0.1404, 0.5357, 0.914], ["La", 0.2902, 0.4682, 0.9346], ["La", 0.7062, 0.7122, 0.9366], ["O", 0.9629, 0.7965, 0.8035], ["O", 0.9036, 0.3315, 0.7529], ["Sr", 0.3317, 0.0842, 0.7462], ["La", 0.7222, 0.7716, 0.8156], ["Sr", 0.9988, 0.1687, 0.748], ["O", 0.8174, 0.1535, 0.6022], ["O", 0.6205, 0.4579, 0.5876], ["La", 0.213, 0.7027, 0.8809], ["La", 0.4969, 0.288, 0.6839], ["O", 0.6864, 0.8129, 0.6005], ["Sr", 0.8794, 0.1176, 0.9442], ["O", 0.542, 0.0907, 0.965], ["O", 0.5981, 0.4005, 0.6454], ["Sr", 0.9483, 0.5844, 0.6899], ["Sr", 0.6349, 0.9437, 0.8778], ["O", 0.0325, 0.0085, 0.5995], ["O", 0.3985, 0.1637, 0.8289], ["O", 0.4093, 0.9114, 0.8983], ["La", 0.9025, 0.5547, 0.8157], ["O", 0.8472, 0.6629, 0.9645], ["O", 0.7887, 0.5665, 0.9098], ["La", 0.401, 0.4191, 0.6275], ["O", 0.9396, 0.4213, 0.6569], ["O", 0.4775, 0.0329, 0.5997], ["La", 0.3777, 0.0831, 0.8756], ["O", 0.9139, 0.9117, 0.9098], ["O", 0.2007, 0.399, 0.7429], ["La", 0.907, 0.7943, 0.7582], ["O", 0.5086, 0.6326, 0.9071], ["O", 0.4013, 0.9739, 0.7809], ["O", 0.5394, 0.2858, 0.9001], ["O", 0.5148, 0.4914, 0.9601], ["O", 0.366, 0.8424, 0.6479], ["O", 0.9102, 0.9811, 0.6519], ["La", 0.1215, 0.5511, 0.7523], ["O", 0.9869, 0.5731, 0.8588], ["O", 0.6955, 0.5873, 0.7791], ["O", 0.4676, 0.5637, 0.8268]]}, "definitions": "The barrier for holes is the channel's valence edge less the insulator's, and that for electrons is the insulator's conduction edge less the channel's. By our own rule, the glass's valence edge passes over one filled level for every 20 anions, which in oxides usually puts it 0.2 to 0.7 eV under the highest, and with nitrogen can put it further. Its conduction edge passes over up to as many empty levels that are spread over fewer than ten atoms.", "notes_on_the_results": {"caveats": ["Half or more of this design's stacks partly crystallised, so its mean barriers aren't those of a wholly amorphous insulator."]}, "run_times": ["r²SCAN and HSE06 on the channel's crystal (4 atoms): 11 s on 16 vCPUs (Intel Xeon).", "melt, quench and vibrations of the glass with PET-MAD, 6 runs (94 atoms): 1,243 to 1,308 s each on 4 vCPUs (AMD EPYC).", "r²SCAN relaxation of the glass in the DFT code, 6 runs (94 atoms): 327 to 1,416 s each on 16 vCPUs (Intel Xeon).", "levels of the glass in the DFT code, once with HSE06 and twice with dielectric-dependent PBE0, 6 runs (94 atoms): 475 to 871 s each on 16 vCPUs (Intel Xeon).", "melt and quench of the insulator on the channel with PET-MAD, 10 runs (271 atoms): 1,088 to 3,367 s each on 16 vCPUs (AMD EPYC).", "r²SCAN relaxation of the stack in the DFT code, 10 runs (361 atoms): 724 to 1,873 s each on 16 vCPUs (Intel Xeon)."]}